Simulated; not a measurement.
{"formula": "Zr3SiO8", "space_group": "I-42m", "property": "point defect", "of": {"defect": "interstitial H"}, "method": {"name": "HSE06 supercell at one k-point, with the atoms held where r²SCAN left them after a search in PBEsol, and corrected for its size", "program": "VASP 6.6.1, with our DFT code for the band gap and the permittivities, and pydefect 0.10.1 for the correction", "known_error": "Hydrogen's levels were 0.09 eV from measured ones on average in eight semiconductors, though in wide gaps it came out deep where a shallow state is also seen."}, "notes": ["Charges from +1 to −3 were calculated, in a supercell of 96 atoms whose images lie 9.9 Å apart. There, at one mean-value k-point, away from Γ, VASP relaxed 17 defect structures with PBEsol, and then, with r²SCAN, the best at each charge that the defect held. A relaxation stops, often at its first step in the second functional, once it is predicted to gain under 4 meV more in the first or 8 meV in the second, and that gain is counted. One that runs out of steps may have up to 50 meV left. The size correction (after Kumagai and Oba) uses a static permittivity of 16 to 24 by axis.", "Only its likeliest places were calculated, so a lower one may have been missed. Only the nearest neighbours are listed, so longer bonds may be left out.", "The remaining notes are on the crystal's structure and ground state.", "The gap in r²SCAN is typically 20 to 30% too narrow, by our tests."], "caution": "Some of these results are doubtful; see the notes after them.", "values": {"host_band_gap_eV": 5.66, "stable_charges": [1, -1], "transition_levels": [{"charges": "+1/-1", "above_valence_band_eV": 4.2, "below_conduction_band_eV": 1.46}]}, "structure": {"cell": {"a": 4.966, "c": 10.455}, "sites": [["Zr", "2a", 0, 0, 0], ["Zr", "4d", 0, 0.5, 0.25], ["Si", "2b", 0, 0, 0.5], ["O", "8i", 0.1893, 0.1893, 0.1613], ["O", "8i", 0.201, 0.201, 0.4161]], "relaxed_in": "r²SCAN", "starting_structure": "a calculated one from the Open Quantum Materials Database"}, "ground_state": {"method": "r²SCAN", "program": "our DFT code", "energy_above_hull_meV_per_atom": 47, "magnetic_order": "none"}, "notes_on_the_results": {"notes": ["VASP then ran HSE06 on four of the defect's structures and on the perfect cell, with the atoms held. Those are the states that were stable in r²SCAN or might become so, and the hybrid hasn't tested any other charge. The valence-band top is the perfect cell's highest level, moved by r²SCAN's step from its k-point to the true top, and the gap of 5.7 eV is HSE06's by our DFT code.", "As the Fermi level rises through the gap, the defect's charge goes from +1 to −1. (+1/−1) lies 4.20 eV above the valence-band top and 1.46 eV below the conduction-band bottom. It takes more than one electron at once (negative U), and there the charge 0 lies 1.04 eV higher.", "Counting from the valence-band top, the study from r²SCAN's energies, in the same gap, has (+1/−1) at 4.13 eV.", "At a charge of +1, it has 1 O at 1.04 Å. At a charge of −1, it has 2 Zr at 1.82 Å and 3 O at 2.03 to 2.08 Å.", "HSE06 often makes so wide a gap too narrow, by a few tenths of an eV or, in the widest, by over 2 eV, so levels may lie further from one edge or both than is given, and one just inside the true gap may be missed."]}, "run_times": {"this_property": ["Our DFT code, r²SCAN single point (12 atoms, 75 k-points): 5 s on 4 vCPUs (Intel Xeon 6975P-C).", "Our DFT code, HSE06 single point with band energies (12 atoms, 75 k-points, bands at 4 k-points): 84 s on 16 vCPUs (AMD EPYC).", "Our DFT code, r²SCAN single point with band energies (12 atoms, 147 k-points, bands at 4 k-points): 6 s on 4 vCPUs (Intel Xeon 6975P-C).", "Our DFT code, r²SCAN DFPT Γ-point phonons, permittivity and Born charges with their ground state (12 atoms, 75 k-points, further k-points of its own for the field's response): 13 s on 16 vCPUs (AMD EPYC).", "pydefect, finite-size charge corrections, 27 runs: 2 to 4 s each on 4 vCPUs, summing to 75 s.", "Its runs, timed or not, include those on the perfect crystal, and the semilocal search for the defect's structures."]}}